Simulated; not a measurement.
{"formula": "LiMg2RuH7", "space_group": "P6_3/mmc", "property": "point defect", "of": {"defect": "Cu on Mg's site"}, "method": {"name": "HSE06 supercell at one k-point, with the atoms held where r²SCAN left them after a search in PBEsol, and corrected for its size", "program": "VASP 6.6.1, with our DFT code for the band gap and the permittivities, and pydefect 0.10.1 for the correction", "known_error": "Twelve levels of V to Ni in five semiconductors, none an oxide or halide, lay 0.2 eV too near the valence band on average and up to 0.75."}, "notes": ["Charges from +3 to −3 were calculated, in a supercell of 88 atoms whose images lie 9.4 Å apart. There, at one mean-value k-point, away from Γ, VASP relaxed 27 defect structures with PBEsol, and then, with r²SCAN, the best at each charge that the defect held. A relaxation stops, often at its first step in the second functional, once it is predicted to gain under 4 meV more in the first or 8 meV in the second, and that gain is counted. One that runs out of steps may have up to 50 meV left. The size correction (after Kumagai and Oba) uses a static permittivity of 6 to 22 by axis.", "Where Cu has a partly filled d or f shell, its levels are less sure, since its structures and spins come from semilocal functionals, and a hybrid too can misplace such a shell.", "In such a compound of Ru, HSE06's gap may be too wide as well as too narrow, and the levels' depths err with it.", "The remaining notes are on the crystal's structure and ground state.", "The gap in r²SCAN is typically 20 to 30% too narrow, by our tests."], "caution": "Some of these results are doubtful; see the notes after them.", "structure": {"cell": {"a": 4.676, "c": 10.605}, "sites": [["Li", "2b", 0, 0, 0.25], ["Mg", "4f", "1/3", "2/3", 0.0755], ["Ru", "2a", 0, 0, 0], ["H", "2c", "1/3", "2/3", 0.25], ["H", "12k", 0.1658, 0.3316, 0.5951]], "relaxed_in": "r²SCAN", "starting_structure": "a measured one, of the deuterated compound, from the Crystallography Open Database"}, "values": {"host_band_gap_eV": 4.54, "stable_charges": null, "transition_levels": [{"charges": "+3/+1", "above_valence_band_eV": null, "below_conduction_band_eV": null}, {"charges": "+1/-1", "above_valence_band_eV": null, "below_conduction_band_eV": null}, {"charges": "-1/-3", "above_valence_band_eV": null, "below_conduction_band_eV": null}]}, "ground_state": {"method": "r²SCAN", "program": "our DFT code", "energy_above_hull_meV_per_atom": 0, "magnetic_order": "none"}, "notes_on_the_results": {"notes": ["VASP then ran HSE06 on six of the defect's structures and on the perfect cell, with the atoms held. Those are the states that were stable in r²SCAN or might become so, with any other spin that lay lowest in PBEsol but that neither of the two could hold, and the hybrid hasn't tested any other charge. The valence-band top is the perfect cell's highest level, moved by r²SCAN's step from its k-point to the true top, and the gap of 4.5 eV is HSE06's by our DFT code.", "As the Fermi level rises through the gap, the defect's charge seems to go from +3 to +1, then −1, then −3. (+3/+1) isn't settled, and came out 1.09 eV above the valence-band top and 3.46 eV below the conduction-band bottom. It takes more than one electron at once (negative U), and there the charge +2 lies 0.30 eV higher. (+1/−1) isn't settled, and came out 2.48 eV above the valence-band top and 2.07 eV below the conduction-band bottom. It takes more than one electron at once (negative U), and there the charge 0 lies 0.94 eV higher. (−1/−3) isn't settled: at a charge of −2, its hole might trap itself in so polar a crystal, and no distortion that would trap it was calculated. Whatever that state's energy, the charges −1 and −3 cross 4.44 eV above the valence-band top and 0.10 eV below the conduction-band bottom. The charge of −1 may not be stable at all, since the state at a charge of −2 may lie lower.", "Counting from the valence-band top, the study from r²SCAN's energies, in the same gap, has (+3/+1) at 1.15 eV; (+1/−1) at 2.52 eV.", "At a charge of −1, it has 3 H at 1.59 to 1.75 Å, where Mg had 1 H at 1.85 Å, and lies 0.9 Å off the site. At a charge of −3, it has 3 H at 1.61 to 1.67 Å, where Mg had 1 H at 1.85 Å, and lies 1.6 Å off the site. At a charge of +1, it has 4 H at 1.70 to 1.79 Å, where Mg had 1 H at 1.85 Å, and lies 1.0 Å off the site, and one H atom has moved 2.3 Å off its site. At a charge of +3, it has 4 H at 1.71 to 2.04 Å, where Mg had 1 H at 1.85 Å, and lies 0.5 Å off the site, and one H atom has moved 2.7 Å off its site.", "At a charge of −3 a carrier has a wide orbital, which in so small a cell gains up to 0.16 eV too much by exchange with itself, so it may be bound that much less.", "No charge more positive than +3 was calculated, though it may reach one, so a level may be missing. Each charge's spin was chosen at a k-point that splits degenerate levels, and in PBEsol unless another came close there, so a higher one may be the true one. Only the nearest neighbours are listed, so longer bonds may be left out."]}, "run_times": {"this_property": ["Our DFT code, r²SCAN single point (22 atoms, 75 k-points): 7 s on 4 vCPUs (Intel Xeon).", "Our DFT code, HSE06 single point with band energies (22 atoms, 32 k-points, bands at 1 k-point): 15 s on 16 vCPUs (Intel Xeon).", "Our DFT code, r²SCAN single point with band energies (22 atoms, 108 k-points, bands at 4 k-points): 9 s on 4 vCPUs (Intel Xeon).", "Our DFT code, r²SCAN DFPT Γ-point phonons, permittivity and Born charges with their ground state (22 atoms, 75 k-points, further k-points of its own for the field's response): 27 s on 16 vCPUs (AMD EPYC).", "pydefect, finite-size charge corrections, 33 runs: 2 to 4 s each on 4 vCPUs, summing to 1.7 min.", "Its runs, timed or not, include those on the perfect crystal, and the semilocal search for the defect's structures."]}}